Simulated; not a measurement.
{"film": "amorphous Ga–Zn oxide (Ga:Zn = 5:1)", "defect": "one added H", "method": "Plane-wave PAW DFT in VASP 6.6.1, with the potentials In_d, Ga_d_GW, Zn, O and H, at 450 eV, in a periodic amorphous cell of about 72 metal atoms, made self-consistent at the one k-point (¼, ¼, ¼). Each run begins with a rough one in PBEsol, which in a charged cell gives a BRMIX warning, as it starts from neutral atoms. Every run is a single point at a structure that r²SCAN relaxed in our DFT code, in a cell that a learned potential had quenched. A defect's structure is a minimum from a search about one site. It needn't be the lowest there, nor its charge the stable one. The cell has one defect for about 100 O, and a uniform background cancels any charge. Its O are matched to the perfect film's by the least movement, which also names any vacant site, and a distance from the defect is from the nearest of that site and its H. r²SCAN and LAK are meta-GGAs, and HSE06 is a screened hybrid. A shift is a core electron's binding energy, as XPS sees it, less its element's mean in the perfect cell. An initial-state shift has no hole, and is that of the depth of r²SCAN's 1s level, for the metals too. A shift with the hole comes from the cost in total energy of taking an electron from one atom's O 1s, In 3d, Ga 2p or Zn 2p shell and out of the cell, while the valence electrons relax, without spin, and the atoms and the other core electrons are held. That cost less the 1s level's depth is set against its mean over eight O, or two atoms of that metal, drawn at random from the perfect cell, and the difference is added to the initial-state shift. A defect's cell is aligned with the perfect one on the levels of the half of the atoms that lie furthest from the defect. The atoms described are any hydroxyl's O, the nearest metal to any H on metal and, where electrons are trapped, the nearby metal or pair of metals whose spheres gain most s electrons in r²SCAN. Beside an H, those must also match the metals that hold the electrons in our DFT code. If that leaves no O or no metal, the most changed one is added, which is that within 4 Å whose 1s level the defect moves most, up or down. In, Ga and Zn count as bonded to O within 2.65, 2.35 and 2.5 Å, and to H within 2.45, 2.2 and 2.25, and H to O within 1.3.", "film's_making": "The film is modelled by 8 cubic, periodic and stoichiometric cells of 174 atoms, with no surface and no hydrogen of their own. A learned potential cooled each from a melt, at 10 K/ps from 1,900 to 700 K, at no pressure. r²SCAN relaxed the cells to zero pressure, though a cube keeps a shear stress of about 1 GPa, and aged them: it put a vacancy (neutral, and +2) or a proton at each O, or a hydride beside each metal atom, relaxed, undid that and relaxed again, and kept any form that was over 0.04 eV lower with no O–O or metal–metal bond. A wider search can still find lower ones. A sputtered or ALD film isn't made so, and its structure may differ.", "known_errors": "An initial-state shift can have the wrong sign beside a defect: in our first 450 or so defects, r²SCAN's hole added 0.4 to 1.0 eV at a hydroxyl, and took 0.3 to 1.0 eV from a metal with trapped electrons, 0.2 ± 0.1 from a hydride's metal and 0.1 ± 0.2 from an O beside a vacancy. Beside a charged defect that was alone, with no free carriers, the shifts would be roughly 0.2 eV higher for each positive charge and lower for each negative one, which can be 100% of them, and that isn't added. The few drawn atoms leave the zero of the shifts with a hole unsure by about 0.04 eV, or 8% of a shift of 0.5 eV. In five defects' cells, a cutoff of 600 eV or four k-points moved r²SCAN's shifts by at most 0.01 eV, or 2% of their mean size. Between gases, such shifts were within about 5% of those of PySCF with all electrons, though each metal had only two or three gases. No larger cell was tried, and no second code has repeated a film.", "lab_check": "Against hydroxyls' measured O 1s shifts in eight crystalline hydroxides and oxyhydroxides, r²SCAN's were 14% (0.16 eV) off on average, mostly too small, which passes our bar of 25%. LAK's and HSE06's were 12% off. In amorphous InGaZnO₄, ZnGa₂O₄ and ZnAl₂O₄, seven separations of O 1s from a metal's line, less the same in that metal's own oxide, were 92% (0.23 eV) off in r²SCAN, which misses that bar, though the sources themselves scatter by 0.1 to 0.3 eV. The shifts of metal–metal bonds in GaSe and InSe had the right sign and were 33% too small, but are too few for a test. No shift at a vacancy or a hydride was checked.", "series": "XPS shifts: added H atoms in amorphous Ga–Zn oxide (Ga:Zn = 5:1)", "cell": {"name": "cell 3, site 92", "atoms_with_no_defect": "Ga60 Zn12 O102", "side_Å": 12.83, "film's_density_g/cm³": 5.2}, "charge": "+1", "hydrogen_is": "a hydroxyl", "atoms_within_4_Å_of_the_defect_or_described_below,_by_their_numbers_in_this_cell,_xyz_in_Å": "H 174: 0.00 0.00 0.00; O 90: 0.30 0.27 0.88; Ga 31: 2.12 0.14 1.37; Ga 51: -0.85 0.23 2.45; O 160: 1.35 -0.50 -2.26; O 88: -0.24 1.94 -2.10; O 98: -1.11 2.81 0.44; Ga 11: 1.47 1.29 -2.36; O 92: -0.22 -2.63 -1.62; O 136: -2.92 -1.36 -0.42; O 119: 1.93 2.49 -0.98; Ga 6: 0.20 3.33 -0.81; O 130: -1.66 -0.25 -3.02; O 125: 2.99 -1.43 1.10; Ga 40: -1.93 -2.77 -1.02; O 81: -2.35 -0.85 2.51; Ga 33: -0.11 -1.43 -3.25; O 106: -0.05 -1.14 3.40; O 93: 0.91 -3.37 1.00; Zn 67: -3.19 0.01 -1.78; O 78: 1.85 0.77 3.06; O 118: -1.20 1.92 3.01; O 99: -3.61 1.25 -0.34; O 133: 3.61 1.07 0.74", "atoms": [{"line": "O 1s of atom 90", "is": "a hydroxyl's O", "neighbours_(and_how_many_O_each_metal_has)": "Ga at 1.89 Å (4 O), Ga at 1.94 Å (4 O); H at 0.968 Å", "from_the_defect_Å": 0.97, "in_the_perfect_film": "Ga at 1.79 Å (4 O), Ga at 1.81 Å (4 O)", "moved_from_there_Å": 0.22, "initial-state_shift_in_r²SCAN_eV": 1.64, "of_which_the_change_from_the_perfect_film_eV": 2.42, "shift_with_the_hole_eV": {"r²SCAN": 2.41, "LAK": 2.55, "HSE06": 2.47}}, {"line": "Ga 2p of atom 51", "is": "the most changed metal within 4 Å", "neighbours": "O at 1.81, 1.85, 1.85 and 1.94 Å; nearest metal Ga at 2.83 Å", "from_the_defect_Å": 2.6, "in_the_perfect_film": "O at 1.81, 1.86, 1.87 and 1.88 Å; nearest metal Ga at 2.88 Å", "moved_from_there_Å": 0.18, "initial-state_shift_in_r²SCAN_eV": 0.41, "of_which_the_change_from_the_perfect_film_eV": 0.77, "shift_with_the_hole_eV": {"r²SCAN": 0.52, "LAK": 0.53, "HSE06": 0.53}}], "other_atoms_within_4_Å": {"columns": "the atom (and its neighbours), its distance from the defect in Å, its initial-state shift in r²SCAN, and the change in that from the perfect film, in eV", "rows": ["Ga 31 (4 O) 2.53 0.43 0.75", "O 160 (Ga2Zn) 2.68 -0.17 0.15", "O 88 (Ga3) 2.87 -0.24 0.12", "O 98 (Ga3) 3.06 0.03 0.22", "Ga 11 (4 O) 3.06 0.17 0.11", "O 92 (Ga3) 3.10 0.34 0.10", "O 136 (Ga2Zn) 3.25 0.12 0.15", "O 119 (Ga3) 3.30 0.49 0.16", "Ga 6 (5 O) 3.44 -0.03 0.11", "O 130 (Ga2Zn) 3.45 -0.05 0.07", "O 125 (Ga3) 3.50 -0.03 0.21", "Ga 40 (4 O) 3.53 0.24 0.06", "O 81 (Ga3) 3.54 0.10 0.20", "Ga 33 (6 O) 3.55 0.07 0.03", "O 106 (Ga3) 3.58 -0.33 0.21", "O 93 (Ga3) 3.63 0.48 0.09", "Zn 67 (4 O) 3.65 -0.03 0.05", "O 78 (Ga3) 3.66 -0.23 0.33", "O 118 (Ga3) 3.76 0.07 0.27", "O 99 (Ga2Zn) 3.83 -0.25 0.15", "O 133 (Ga3Zn) 3.83 0.56 0.30"]}, "initial-state_shifts_in_r²SCAN_of_the_cell's_101_O_other_than_a_hydroxyl's": {"mean_change_from_the_perfect_film_of_the_15_within_4_Å_eV": 0.18, "greatest_eV": {"here": 1.0, "at_the_same_sites_in_the_perfect_film": 0.97}, "number_over_+0.8_eV": {"here": 2, "at_the_same_sites_in_the_perfect_film": 2}}, "rough_addition_to_the_shifts_beside_the_defect_if_it_were_alone,_with_no_background_or_free_carriers,_as_a_point_charge_in_the_film's_calculated_static_permittivity_eV": 0.24, "mean_seconds_for_one_hole_on_16_vCPUs,_with_the_last_two_starting_from_r²SCAN's_orbitals": {"the start in PBEsol": 252, "r²SCAN": 306, "LAK": 352, "HSE06": 2878}, "run_times": ["r²SCAN ground state, with core levels and field gradients, in VASP, 2 runs (174 to 175 atoms): 544 to 633 s each on 16 vCPUs (AMD EPYC, Intel Xeon).", "single points with a core hole in r²SCAN, then LAK, then HSE06, in VASP, 2 runs (175 atoms): 3,722 to 3,857 s each on 16 vCPUs (AMD EPYC, Intel Xeon).", "LAK ground state, with core levels and field gradients, in VASP (175 atoms): 546 s on 16 vCPUs (AMD EPYC).", "HSE06 ground state, with core levels and field gradients, in VASP (175 atoms): 4,411 s on 16 vCPUs (AMD EPYC)."]}